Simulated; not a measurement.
{"material": "amorphous SiO₂/largely crystalline HfO₂ with an oxide layer of 50% Bi and 50% Sn, at 3.6×10¹⁴ cations/cm²", "family": "thinner and thicker dipole layers between amorphous silica and largely crystalline hafnia", "design": {"dopant": "Bi", "codopant": "Sn", "share": 50, "cations": 4}, "added_cations_1e14_per_cm2": {"Bi": 1.81, "Sn": 1.81}, "method": "Learned potentials made this structure. NEP89 quenched the two films, and PET-MAD relaxed them, and then, with every mass set to 25 u, melted the middle of the stack at 5000 K, held it at 3200 K for 4.5 ps, cooled it to 1400 K in 9 ps and then to 100 K, and relaxed it. r²SCAN at 500 eV (PAW, Γ point, dipole correction) then relaxed it for up to 12 steps, towards 0.12 eV/Å. Atoms tagged 0 stayed where the potentials put them, and those tagged 2 moved as one body. The undoped stacks' and crystalline oxides' values were calculated beforehand in the DFT code, with the same PAW files. A threshold shift is the vacuum step of a blank, which is the same stack with a layer of HfO₂, less this stack's. The blank's layer has as many cations as this one. What HSE06 adds to the blank is taken from a blank with eight. No cell was tested for whether bonds still join the silica to the hafnia.", "check_against_measurements": "At this dose the method failed its check. With La, Al and Y, mean shifts from the blank were 0.165 V off, where predicting no shift gives 0.166, though the three came out in the measured order. From the stack with no layer, which wasn't the check's zero, they were 0.05 V off. The measured values were interpolated or scaled from other doses, and the other elements and quantities are unchecked at this one. No measured shift was compared for Bi. No measured shift was compared for Sn.", "limits": "There is no silicon channel, gate metal or fixed charge, and the layer was put at the interface by hand. The potentials have no explicit long-range electrostatics. PET-MAD's energies favour large dipoles more than r²SCAN's do, so it probably exaggerates differences between layers. The slab's free faces can set its gap. The melt's height is fixed by an assumed volume for each oxide, which the added thickness mostly repeats.", "note": "This is one small glass. Its step scatters from glass to glass by 0.6 to 1.2 V, depending on the layer, so only the mean of many is a prediction. A state's shares are as the DFT code divides it among the atoms, and another division would give other shares.", "zero_of_the_shifts": "The blank only adds HfO₂ to HfO₂, which should shift nothing, yet its vacuum step lies 0.21 ± 0.05 V from that of the stack with no layer, for an unknown cause. So the zero of these shifts is unsure by about that much, and those from the blank were mostly more negative than the measured ones. This layer's mean shift is negative from the blank and positive from the stack with no layer, so the calculation doesn't show which way it moves a threshold.", "threshold_shift_of_all_cells_V": {"mean": -0.192, "standard_error": 0.061, "cells": 123, "mean_from_the_stack_with_no_layer": 0.01}, "r2SCAN": {"vacuum_step_hafnia_less_silica_eV": -1.393, "slab_gap_eV": 2.977, "highest_filled_state_shares": {"Si": 0.0, "O": 0.93, "Hf": 0.05, "Sn": 0.0, "Bi": 0.03}, "lowest_empty_state_shares": {"Si": 0.03, "O": 0.53, "Hf": 0.04, "Sn": 0.39, "Bi": 0.01}, "threshold_shift_V": -0.579, "largest_force_left_eV_per_angstrom": 1.657, "dopants": {"Bi": {"effective_coordination_number": 3.93, "oxygen_bond_angstrom": 2.204, "share_of_its_oxygens_on_Si": 0.0, "share_of_its_oxygens_on_Hf": 1.0}, "Sn": {"effective_coordination_number": 4.66, "oxygen_bond_angstrom": 2.009, "share_of_its_oxygens_on_Si": 0.5, "share_of_its_oxygens_on_Hf": 0.6}}, "Si_O_Si_bridges": 44, "oxygens_on_one_Si": 8, "O_O_bonds": 0}, "structure_from_the_learned_potentials": {"cell_angstrom": [10.5, 10.5, 28.0], "elements": "Si O O O O O Si Si Si O O Si O O O O Si O Si O O Si Si O O O Si O O Si O O Si Si O Si O Si O O Si Si Si O O O O O Si O O O O O O O O O Si O O O Si O Si O Si O O O Si O Hf Hf Hf O O O O O O O O O O O O Hf Hf Hf O O Hf Hf Hf O Hf Hf O Hf Hf O O O O O Hf O O O Hf Hf O Hf O O O Hf O Hf O O O O O O O O Hf O O O O O O Hf Hf Hf O Hf O O O O Sn Bi O O O O Bi O Sn O O", "tags": "11100010111010010101100000010100011110001100100101010010101101101001010122221122211221111112112221212121112211112111221221111222221221212221112211111111111", "positions_angstrom": [[9.432, 4.81, 11.347], [9.05, 5.248, 9.846], [5.367, 9.791, 10.144], [1.648, 9.165, 5.645], [3.771, 7.743, 5.267], [7.476, 1.032, 5.908], [3.295, 1.219, 11.887], [8.667, 5.42, 8.321], [6.966, 3.935, 12.399], [8.518, 0.084, 12.351], [6.098, 3.983, 10.978], [5.131, 8.196, 6.054], [9.387, 6.141, 12.254], [7.151, 5.95, 8.201], [3.136, 3.356, 7.21], [4.73, 6.026, 12.657], [9.757, 3.975, 6.298], [8.544, 8.057, 13.862], [4.71, 3.02, 7.182], [2.655, 4.789, 12.146], [2.103, 4.077, 9.533], [0.182, 9.459, 6.261], [2.316, 7.725, 5.963], [6.136, 0.165, 7.93], [9.752, 8.157, 5.923], [8.655, 4.036, 7.487], [6.038, 0.501, 6.37], [3.003, 10.27, 11.163], [9.465, 2.635, 5.493], [1.874, 3.796, 11.156], [4.958, 1.707, 6.244], [1.26, 6.576, 5.544], [10.224, 6.617, 6.108], [4.09, 9.109, 10.814], [4.484, 1.96, 11.111], [5.638, 2.626, 10.236], [9.496, 8.49, 11.313], [5.891, 5.716, 7.212], [1.317, 1.88, 8.512], [0.708, 3.971, 7.016], [6.59, 0.066, 9.466], [3.615, 5.146, 13.447], [0.189, 0.71, 8.67], [9.818, 6.382, 7.68], [7.928, 9.719, 16.488], [0.458, 9.828, 7.837], [9.933, 0.17, 5.545], [7.974, 9.814, 9.747], [9.016, 1.282, 6.261], [3.71, 0.996, 13.444], [6.062, 6.858, 6.038], [10.304, 0.352, 10.208], [9.345, 1.273, 7.882], [4.539, 5.926, 8.104], [3.563, 7.863, 9.888], [2.402, 7.455, 7.573], [7.009, 7.504, 11.838], [9.585, 5.311, 5.37], [9.077, 10.024, 10.94], [3.02, 5.956, 14.719], [4.741, 8.423, 7.625], [5.891, 7.804, 14.281], [8.606, 7.55, 12.289], [5.104, 2.772, 8.726], [5.624, 7.37, 12.722], [5.697, 9.625, 5.547], [1.774, 3.389, 8.081], [0.34, 4.109, 11.395], [5.662, 4.224, 6.612], [8.466, 3.657, 11.875], [3.788, 7.325, 8.38], [4.582, 8.508, 12.212], [4.377, 4.432, 22.293], [7.878, 9.685, 22.312], [6.127, 1.768, 21.197], [7.877, 0.653, 20.919], [1.154, 5.088, 18.281], [7.953, 1.818, 17.047], [6.129, 8.39, 22.681], [4.378, 3.179, 20.708], [7.881, 8.434, 20.726], [6.256, 7.252, 19.105], [4.697, 9.894, 16.467], [6.125, 5.579, 22.726], [6.124, 0.334, 22.733], [6.822, 1.535, 10.109], [5.987, 1.865, 18.95], [8.185, 10.104, 14.303], [6.296, 0.48, 17.009], [2.479, 5.778, 16.829], [0.908, 7.259, 16.874], [4.377, 0.652, 20.911], [9.873, 5.812, 17.118], [0.891, 3.17, 18.564], [4.377, 9.686, 22.308], [0.877, 0.653, 20.912], [0.877, 4.434, 22.299], [7.834, 3.058, 18.631], [4.38, 8.432, 20.725], [5.685, 6.042, 17.612], [7.876, 4.432, 22.297], [6.32, 4.305, 18.372], [2.627, 0.336, 22.729], [3.977, 5.089, 18.141], [9.588, 7.13, 19.008], [5.07, 2.186, 16.472], [2.629, 7.022, 21.206], [9.624, 3.14, 22.672], [9.682, 1.887, 19.085], [0.497, 2.114, 16.848], [4.367, 3.105, 18.242], [0.874, 8.362, 18.581], [9.63, 8.392, 22.682], [7.92, 8.461, 18.436], [6.476, 9.825, 18.616], [0.828, 4.935, 15.785], [7.878, 5.908, 20.913], [9.626, 1.771, 21.201], [9.698, 9.632, 18.359], [9.629, 7.023, 21.207], [2.629, 5.581, 22.726], [9.759, 0.41, 15.077], [6.475, 0.555, 14.812], [2.035, 9.838, 18.069], [2.674, 2.247, 19.072], [2.628, 3.14, 22.664], [0.873, 3.18, 20.715], [9.628, 0.335, 22.733], [2.627, 1.769, 21.195], [7.877, 3.18, 20.712], [2.738, 3.547, 16.791], [9.627, 5.58, 22.727], [0.879, 5.905, 20.912], [8.888, 5.163, 15.534], [0.878, 8.431, 20.725], [9.581, 0.657, 17.061], [0.877, 9.687, 22.308], [6.128, 7.023, 21.205], [6.126, 3.138, 22.666], [7.432, 6.254, 14.962], [9.323, 4.267, 18.232], [7.035, 5.281, 13.26], [4.379, 5.905, 20.908], [2.627, 8.393, 22.679], [5.115, 2.072, 14.44], [3.996, 9.02, 18.486], [6.527, 2.664, 13.247], [3.961, 3.675, 14.049], [5.912, 5.4, 15.79], [7.79, 6.996, 16.988], [1.466, 3.076, 15.181], [4.084, 7.331, 16.866], [3.929, 8.541, 15.064], [2.05, 2.238, 11.634], [2.57, 7.326, 19.114]]}, "structure_after_r2SCAN": {"cell_angstrom": [10.5, 10.5, 28.0], "elements": "Si O O O O O Si Si Si O O Si O O O O Si O Si O O Si Si O O O Si O O Si O O Si Si O Si O Si O O Si Si Si O O O O O Si O O O O O O O O O Si O O O Si O Si O Si O O O Si O Hf Hf Hf O O O O O O O O O O O O Hf Hf Hf O O Hf Hf Hf O Hf Hf O Hf Hf O O O O O Hf O O O Hf Hf O Hf O O O Hf O Hf O O O O O O O O Hf O O O O O O Hf Hf Hf O Hf O O O O Sn Bi O O O O Bi O Sn O O", "tags": "11100010111010010101100000010100011110001100100101010010101101101001010122221122211221111112112221212121112211112111221221111222221221212221112211111111111", "positions_angstrom": [[9.433, 4.662, 11.327], [8.985, 5.097, 9.849], [5.472, 9.733, 10.186], [1.648, 9.165, 5.645], [3.771, 7.743, 5.267], [7.476, 1.032, 5.908], [3.322, 1.136, 11.811], [8.667, 5.42, 8.321], [6.946, 3.985, 12.466], [8.418, -0.05, 12.159], [6.146, 3.891, 11.028], [5.131, 8.196, 6.054], [9.515, 6.041, 12.149], [7.151, 5.95, 8.201], [3.136, 3.356, 7.21], [4.783, 5.797, 12.562], [9.757, 3.975, 6.298], [8.611, 7.905, 13.699], [4.71, 3.02, 7.182], [2.591, 4.649, 12.12], [2.091, 4.115, 9.51], [0.182, 9.459, 6.261], [2.316, 7.725, 5.963], [6.136, 0.165, 7.93], [9.752, 8.157, 5.923], [8.655, 4.036, 7.487], [6.038, 0.501, 6.37], [3.109, 10.149, 11.19], [9.465, 2.635, 5.493], [1.834, 3.689, 11.073], [4.958, 1.707, 6.244], [1.26, 6.576, 5.544], [10.224, 6.617, 6.108], [4.204, 8.997, 10.821], [4.613, 1.86, 11.179], [5.693, 2.561, 10.212], [9.601, 8.413, 11.186], [5.891, 5.716, 7.212], [1.317, 1.88, 8.512], [0.708, 3.971, 7.016], [6.647, 0.015, 9.429], [3.569, 5.076, 13.344], [0.189, 0.71, 8.67], [9.818, 6.382, 7.68], [7.726, 9.325, 16.085], [0.458, 9.828, 7.837], [9.933, 0.17, 5.545], [8.043, 9.728, 9.576], [9.016, 1.282, 6.261], [3.54, 1.029, 13.423], [6.062, 6.858, 6.038], [10.331, 0.335, 10.205], [9.345, 1.273, 7.882], [4.539, 5.926, 8.104], [3.574, 7.831, 9.881], [2.402, 7.455, 7.573], [7.14, 7.416, 11.581], [9.585, 5.311, 5.37], [9.107, 9.921, 10.796], [3.035, 6.207, 14.418], [4.741, 8.423, 7.625], [6.064, 7.77, 14.05], [8.714, 7.43, 12.106], [5.104, 2.772, 8.726], [5.818, 7.08, 12.531], [5.697, 9.625, 5.547], [1.774, 3.389, 8.081], [0.295, 3.89, 11.326], [5.662, 4.224, 6.612], [8.459, 3.615, 12.059], [3.788, 7.325, 8.38], [4.702, 8.229, 12.121], [4.174, 3.879, 22.262], [7.674, 9.131, 22.28], [5.923, 1.214, 21.166], [7.674, 0.099, 20.888], [0.917, 4.538, 18.43], [7.706, 1.286, 16.969], [5.925, 7.837, 22.65], [4.175, 2.626, 20.678], [7.677, 7.881, 20.695], [6.074, 6.681, 19.055], [4.634, 9.118, 16.055], [5.921, 5.026, 22.695], [5.92, -0.22, 22.702], [6.897, 1.495, 10.062], [5.802, 1.388, 18.951], [7.998, 9.957, 14.049], [6.068, -0.059, 16.703], [2.253, 5.309, 17.191], [0.699, 6.777, 16.962], [4.174, 0.098, 20.88], [9.685, 5.34, 17.112], [0.69, 2.579, 18.54], [4.173, 9.133, 22.277], [0.673, 0.1, 20.881], [0.673, 3.88, 22.268], [7.658, 2.484, 18.579], [4.176, 7.878, 20.694], [5.608, 5.509, 17.571], [7.672, 3.879, 22.266], [6.255, 3.749, 17.989], [2.423, -0.217, 22.698], [3.947, 4.56, 18.202], [9.417, 6.623, 19.027], [4.768, 1.643, 16.426], [2.425, 6.469, 21.175], [9.42, 2.587, 22.641], [9.48, 1.334, 19.006], [0.309, 1.658, 16.753], [4.171, 2.545, 18.278], [0.63, 7.939, 18.585], [9.426, 7.839, 22.651], [7.755, 7.962, 18.55], [6.325, 9.298, 18.338], [0.825, 4.578, 15.811], [7.674, 5.354, 20.882], [9.423, 1.217, 21.17], [9.463, 9.119, 18.128], [9.425, 6.47, 21.176], [2.425, 5.028, 22.695], [9.569, 0.21, 14.876], [6.302, 0.439, 14.593], [1.902, 9.337, 18.081], [2.476, 1.646, 19.042], [2.425, 2.587, 22.633], [0.669, 2.627, 20.684], [9.425, -0.218, 22.702], [2.424, 1.216, 21.164], [7.673, 2.627, 20.68], [2.526, 3.084, 16.912], [9.423, 5.027, 22.696], [0.675, 5.352, 20.882], [8.837, 5.013, 15.31], [0.674, 7.878, 20.694], [9.357, 0.207, 16.85], [0.674, 9.134, 22.276], [5.924, 6.47, 21.174], [5.922, 2.585, 22.635], [7.59, 6.379, 14.893], [9.119, 3.703, 18.06], [7.039, 5.49, 13.124], [4.175, 5.352, 20.877], [2.424, 7.84, 22.648], [4.958, 1.982, 14.409], [3.803, 8.482, 18.443], [6.44, 2.956, 13.578], [3.81, 3.718, 14.246], [5.8, 5.746, 15.59], [7.76, 6.6, 17.007], [1.382, 2.69, 15.174], [3.878, 6.765, 16.988], [4.354, 7.466, 15.132], [2.1, 2.128, 11.426], [2.343, 6.767, 19.05]]}, "run_times": ["melt and quench of 2 cells with the learned potential PET-MAD, 64 runs (155 atoms): 1,879 to 5,284 s each on 4 vCPUs (AMD EPYC, Intel Xeon).", "r²SCAN relaxation, 128 runs (155 atoms): 81 to 1,087 s each on 16 vCPUs (AMD EPYC, Intel Xeon).", "HSE06 single point, 4 runs (155 atoms): 502 to 830 s each on 16 vCPUs (AMD EPYC, Intel Xeon)."]}